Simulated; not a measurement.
{"formula": "Ni2FeTe2", "space_group": "P2_1/m", "property": "orbital make-up of the electronic states", "method": {"name": "r²SCAN, with Löwdin's projections of the states", "program": "our DFT code", "known_error": "In our tests on 61 crystals, our DFT code and VASP agreed within 0.05 eV on a centre and 1 point on a share nine times in ten, but another choice of orbitals often changes a share by 10 to 60% of itself, and typically moves a centre by 0.1 eV, or by 0.3 for an early metal's d and 0.7 for a metal's p."}, "notes": ["Our DFT code projects the states on free atoms' orbitals, made orthogonal by Löwdin's method, and our own script averages over energy, so counts and shares are approximate.", "A shell's centre is the mean energy of the middle 80% of its filled states, over all its element's atoms, and its marks are the means around their 10% and 90% points. Its count includes its share of the bonds, so a formally empty shell has one too.", "Energies are from the Fermi level, and states are counted down to −12 eV, or −17 for Te 5s and Te 5p. A shell may have gaps between its marks, so its centre is a mean and needn't be a level. Weight in a distant band can pull a mark far out, and the centre too.", "Densities of states are of both spins, and are converged to about 5%, except beside narrow peaks and in dips. Those at the Fermi level are averaged over about 0.1 eV, so beside a steep edge they take in its tail.", "The rest of the states lies in shells that aren't named, such as most elements' outer s, or in no orbital, as between the atoms. Most metals' empty p shells aren't projected on, so their neighbours' counts and shares take in part of that weight.", "These states are calculated without spin–orbit coupling, which would split Te 5p.", "The remaining notes are on the crystal's structure and ground state.", "r²SCAN can give a metal moments that are too large, or that the real one lacks, and can choose the wrong order."], "caution": "The crystal's structure or ground state is in some doubt; see the notes after the results.", "values": {"filled_shells": {"Ni 3d": {"electrons_per_atom": 8.9, "centre_eV": -1.93, "lower_mark_eV": -3.8, "upper_mark_eV": -0.8}, "Fe 3d": {"electrons_per_atom": 6.7, "centre_eV": -3.11, "lower_mark_eV": -5.1, "upper_mark_eV": -0.9}, "Te 5s": {"electrons_per_atom": 1.8, "centre_eV": -12.43, "lower_mark_eV": -13.5, "upper_mark_eV": -7.5}, "Te 5p": {"electrons_per_atom": 4.4, "centre_eV": -4.4, "lower_mark_eV": -6.7, "upper_mark_eV": -1.3}}, "states_at_the_fermi_level_per_eV_per_atom": 0.44, "mean_states_per_eV_per_atom_in_ranges_from_the_fermi_level": {"−1.5 to 0 eV": 1.19, "−0.3 to 0 eV": 0.49, "0 to 0.3 eV": 0.47, "0 to 1.5 eV": 0.64}, "shares_at_the_fermi_level_percent": {"Ni 3d": 45, "Te 5p": 26, "Fe 3d": 22, "Te 5s": 1, "the rest": 6}, "states_at_the_fermi_level_per_eV_per_atom_of_its_element": {"Ni 3d": 0.5, "Fe 3d": 0.48, "Te 5s": 0.015, "Te 5p": 0.28}}, "structure": {"cell": {"a": 6.451, "b": 3.781, "c": 7.441, "beta": 90.03}, "sites": [["Ni", "2e", 0.008, 0.25, 0.1356], ["Ni", "2e", 0.711, 0.25, 0.3689], ["Fe", "2e", 0.9918, 0.25, 0.6167], ["Te", "2e", 0.2612, 0.25, 0.8798], ["Te", "2e", 0.3039, 0.25, 0.3726]], "relaxed_in": "r²SCAN", "starting_structure": "a calculated one, made by putting other elements into a structure from the Materials Project or the Crystallography Open Database and relaxing it with the learned potential PET-OMat"}, "ground_state": {"method": "r²SCAN", "program": "our DFT code", "energy_above_hull_meV_per_atom": 63, "magnetic_order": "ferromagnetic", "kind_of_order_is_decided_in_this_method": false}, "notes_on_the_results": {"notes": ["Within 1.5 eV of the Fermi level the density of states, per eV and atom and averaged over about 0.1 eV, is highest (2.30) at the lower end of that range. Within 1.5 eV of the Fermi level it is lowest (0.44) at the Fermi level.", "The remaining notes are on the crystal's structure and ground state.", "The magnetic order is undecided, since the lowest states are too close to rank with confidence."]}, "run_times": {"this_property": ["Our DFT code, r²SCAN single point with density of states (10 atoms, 270 k-points, 1,530-point k-mesh for the density of states, spin-polarised): 1.7 min on 16 vCPUs (AMD EPYC)."]}}